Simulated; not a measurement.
{"formula": "V4C3", "space_group": "R-3m", "property": "orbital make-up of the electronic states", "method": {"name": "r²SCAN, with Löwdin's projections of the states", "program": "our DFT code", "known_error": "In our tests on 61 crystals, our DFT code and VASP agreed within 0.05 eV on a centre and 1 point on a share nine times in ten, but another choice of orbitals often changes a share by 10 to 60% of itself, and typically moves a centre by 0.1 eV, or by 0.3 for an early metal's d and 0.7 for a metal's p."}, "notes": ["Our DFT code projects the states on free atoms' orbitals, made orthogonal by Löwdin's method, and our own script averages over energy, so counts and shares are approximate.", "A shell's centre is the mean energy of the middle 80% of its filled states, over all its element's atoms, and its marks are the means around their 10% and 90% points. Its count includes its share of the bonds, so a formally empty shell has one too.", "Energies are from the Fermi level, and states are counted down to −17 eV. A shell may have gaps between its marks, so its centre is a mean and needn't be a level. Weight in a distant band can pull a mark far out, and the centre too.", "Densities of states are of both spins, and are converged to about 5%, except beside narrow peaks and in dips. Those at the Fermi level are averaged over about 0.1 eV, so beside a steep edge they take in its tail.", "The rest of the states lies in shells that aren't named, such as most elements' outer s, or in no orbital, as between the atoms. Most metals' empty p shells aren't projected on, so their neighbours' counts and shares take in part of that weight."], "caution": "The crystal's structure or ground state is in some doubt; see the notes after the results.", "values": {"filled_shells": {"V 3d": {"electrons_per_atom": 3.8, "centre_eV": -2.88, "lower_mark_eV": -7.3, "upper_mark_eV": -0.3}, "C 2p": {"electrons_per_atom": 3.3, "centre_eV": -4.47, "lower_mark_eV": -6.2, "upper_mark_eV": -2.4}}, "states_at_the_fermi_level_per_eV_per_atom": 0.58, "mean_states_per_eV_per_atom_in_ranges_from_the_fermi_level": {"−1.5 to 0 eV": 0.52, "−0.3 to 0 eV": 0.75, "0 to 0.3 eV": 0.39, "0 to 1.5 eV": 0.75}, "shares_at_the_fermi_level_percent": {"V 3d": 88, "C 2p": 7, "the rest": 6}, "states_at_the_fermi_level_per_eV_per_atom_of_its_element": {"V 3d": 0.89, "C 2p": 0.089}}, "structure": {"cell": {"a": 2.91, "c": 28.016}, "sites": [["V", "6c", 0, 0, 0.1249], ["V", "6c", 0, 0, 0.3773], ["C", "3a", 0, 0, 0], ["C", "6c", 0, 0, 0.2458]], "relaxed_in": "r²SCAN", "starting_structure": "a calculated one from the Alexandria database"}, "ground_state": {"method": "r²SCAN", "program": "our DFT code", "energy_above_hull_meV_per_atom": 95, "magnetic_order": "none"}, "notes_on_the_results": {"notes": ["Within 1.5 eV of the Fermi level the density of states, per eV and atom and averaged over about 0.1 eV, is highest (1.38) at +1.40 eV. Within 1.5 eV of the Fermi level it is lowest (0.26) at −1.35 eV.", "The remaining notes are on the crystal's structure and ground state.", "Another structure of this formula, one from Alexandria in space group Cmmm, lies 31 meV per atom below the crystal."]}, "run_times": {"this_property": ["Our DFT code, r²SCAN single point with density of states (7 atoms, 14×14×14 k-mesh, 26×26×26 k-mesh for the density of states): 22 s on 16 vCPUs (AMD EPYC)."]}}